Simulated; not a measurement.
{"formula": "Y2MoO6", "space_group": "C2/c", "property": "Seebeck coefficient against doping and temperature", "of": {"carriers": "holes"}, "method": {"name": "Boltzmann equation at a constant relaxation time, on r²SCAN's bands with spin–orbit coupling", "program": "The DFT code and BoltzTraP2 26.3.1", "known_error": "In our only tests with gaps over 1 eV in r²SCAN, on three oxides and TiCoSb, whose gaps reach 2.2 eV, it fell short of all 14 measured coefficients, typically by a third. Our checks add no k-points between the lines that a note describes, so a value can occasionally be off by several times what they show, above all where many bands cross near an edge, as in a supercell."}, "notes": ["Each mass is that of one parabolic band with as many holes and the same conductivity or Seebeck coefficient.", "While one sign of carrier conducts, the coefficient depends on how the relaxation time changes with energy, and not on its length. The second set of values has scattering in proportion to the density of states, which in doped crystals missed measurements by more, nearly always falling short, and sometimes had the wrong sign.", "The highest power factor is sought among the dopings of 10¹⁷ to 10²¹ per cm³ that give the coefficient the carriers' own sign, and leave the Fermi level within 0.5 eV of the gap.", "Doping only moves the Fermi level in the static crystal's bands, which is crude at 10²¹ per cm³. Phonon drag and polarons are left out, and whether the crystal can be so doped or so heated isn't calculated.", "The remaining notes are on the crystal's structure and ground state.", "The gap in r²SCAN is typically 20 to 30% too narrow, by our tests."], "caution": "Some of these results are doubtful; see the notes after them.", "values": {"net_doping_per_cm3": [1e+18, 1e+19, 1e+20, 1e+21], "seebeck_coefficient_microvolt_per_K": {"300 K": [657, 459, 258, 40], "600 K": [687, 488, 288, 76], "900 K": [708, 510, 310, 105]}, "seebeck_coefficient_with_scattering_by_density_of_states_microvolt_per_K": {"300 K": [694, 495, 294, 62], "600 K": [715, 516, 315, 86], "900 K": [722, 523, 322, 98]}, "seebeck_coefficient_by_axis_microvolt_per_K": {"best conducting": {"300 K": [658, 459, 258, 40], "600 K": [687, 488, 288, 75], "900 K": [708, 509, 309, 104]}, "second": {"300 K": [null, null, null, null], "600 K": [null, null, null, 117], "900 K": [null, null, null, 180]}, "third": {"300 K": [null, null, null, null], "600 K": [null, null, null, null], "900 K": [null, null, null, 183]}}, "conductivity_over_relaxation_time_1e18_per_ohm_m_s": {"300 K": [0.012, 0.12, 1.2, 11], "600 K": [0.011, 0.11, 1.1, 10], "900 K": [0.011, 0.11, 1.1, 9.6]}, "conductivity_over_relaxation_time_by_axis_1e18_per_ohm_m_s": {"best conducting": {"300 K": [0.035, 0.35, 3.5, 32], "600 K": [0.033, 0.33, 3.3, 30], "900 K": [0.031, 0.31, 3.1, 28]}, "second": {"300 K": [null, null, null, 0.2], "600 K": [null, null, null, 0.23], "900 K": [null, null, null, 0.27]}, "third": {"300 K": [null, null, null, 0.1], "600 K": [null, null, null, 0.12], "900 K": [null, null, null, 0.14]}}, "fermi_level_below_the_valence_band_top_eV": {"300 K": [-0.15, -0.09, -0.03, 0.1], "600 K": [-0.33, -0.21, -0.09, 0.11], "900 K": [-0.52, -0.34, -0.15, 0.1]}, "conductivity_mass_in_electron_masses": {"300 K": [2.4, 2.4, 2.4, 2.6], "600 K": [2.5, 2.5, 2.5, 2.7], "900 K": [2.7, 2.7, 2.7, 2.9]}, "seebeck_mass_in_electron_masses": {"300 K": [3.6, 3.5, 3.4, 1.3], "600 K": [2.2, 2.2, 2.1, 1.3], "900 K": [1.8, 1.8, 1.7, 1.3]}, "highest_power_factor_over_relaxation_time_1e10_W_per_m_K2_s": {"300 K": 8.9, "600 K": 12, "900 K": 14}, "doping_at_that_power_factor_per_cm3": {"300 K": 2e+20, "600 K": 3e+20, "900 K": 4e+20}, "seebeck_coefficient_at_that_power_factor_microvolt_per_K": {"300 K": 188, "600 K": 188, "900 K": 187}, "gap_of_these_bands_eV": 2.38}, "structure": {"cell": {"a": 16.382, "b": 11.033, "c": 5.353, "beta": 108.42}, "sites": [["Y", "4e", 0, 0.1076, 0.25], ["Y", "4e", 0, 0.6359, 0.25], ["Y", "8f", 0.1679, 0.1162, 0.8788], ["Mo", "8f", 0.1544, 0.3594, 0.4398], ["O", "8f", 0.0722, 0.2356, 0.5835], ["O", "8f", 0.08, 0.4683, 0.4872], ["O", "8f", 0.0917, 0.0187, 0.0784], ["O", "8f", 0.1061, 0.2799, 0.1339], ["O", "8f", 0.2279, 0.2963, 0.7411], ["O", "8f", 0.2354, 0.448, 0.3642]], "relaxed_in": "r²SCAN", "starting_structure": "a measured one from the Crystallography Open Database"}, "ground_state": {"method": "r²SCAN", "program": "dft", "energy_above_hull_meV_per_atom": 0, "magnetic_order": "none"}, "notes_on_the_results": {"notes": ["The bands have a gap of 2.38 eV, against a gap of 2.39 eV without spin–orbit coupling.", "Within 0.3 eV of their top, the valence bands have maxima at Γ (one valley) and at Γ (one valley, 0.30 eV lower).", "The sums count the calculated bands' states within 1.2 eV of the band edges, with BoltzTraP2's limit on the Fermi function's argument (fd._FD_XMAX) set to 60. For the second set, our script finds the mean squared velocity at each energy in bins of 0.005 meV, on up to eight randomly shifted k-meshes.", "BoltzTraP2 interpolated the bands from 1,096 k-points that symmetry leaves distinct, and misses further points near the edges by about 3 meV. The crystal's lattice planes lie up to 9.0 Å apart, so each k-point near a band edge was put on a line of 16 across the zone, at right angles to those planes. As a check, the sums were repeated with lines of half as many, with other random shifts. That changes the given tables of Seebeck coefficients and conductivities by 5% or less, with a coefficient's size taken as at least 86 μV/K and at most 500. Any that it changes by over 5%, or doesn't give, is null, as is an axis's coefficient wherever its conductivity is. So is any mass or power factor that rests on one, or itself changes by over 10%, or whose best doping isn't settled.", "The values without an axis are for grains of all orientations side by side. In so low a symmetry the axes are the conductivity's principal ones, which are found anew at each doping and temperature. It can conduct under 5% as well along the second and along the third as it does at best, so the coefficient there is of little use."]}, "run_times": {"this_property": ["r²SCAN+SOC single point with band energies, 10 runs (36 atoms, 24 k-points): from 48 s (bands at 33 k-points) to 3.8 min (bands at 127 k-points) on 16 vCPUs, summing to 27 min.", "BoltzTraP2, band interpolation and Boltzmann transport, 2 runs (36 atoms, 21 bands): 18 s (536 irreducible k-points) and 24 s (1,096 irreducible k-points) on 4 vCPUs (AMD EPYC).", "BoltzTraP2, band interpolation and search for valleys (36 atoms, 21 bands, 86 irreducible k-points): 2 s on 4 vCPUs (Intel Xeon).", "Together these used 7.2 vCPU-hours."]}}